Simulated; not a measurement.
{"formula": "RbEr(SeO3)Cl2", "space_group": "P2_1/c", "property": "band gap under pressure", "method": {"name": "r²SCAN, from cells of slightly less and more volume with the shape and atoms relaxed, at 0 K", "program": "our DFT code", "known_error": "In our tests of r²SCAN on nine mostly stiff crystals without moments, the gap's dE/d ln V was on average 1.0 eV from the measured one and its dE/dP 7 meV per GPa, though a soft crystal's error per GPa can be many times that; none of those tests used our PAW files with 4f in the core."}, "notes": ["With 4f held in the core, the band edges are those of the other electrons, and the real crystal may have a 4f level between them.", "The remaining notes are on the crystal's structure and ground state.", "Er is calculated as trivalent, with its 4f electrons held in the core, so their moment and levels are left out. Its PAW file is pslibrary's, regenerated with an added f projector that was set by agreement with VASP.", "The gap in r²SCAN is usually too narrow, but the 4f levels that are left out, above all Pr's and Tb's, can really lie inside a wide gap, and make the real one narrower still."], "values": {"gap_slope_with_pressure_meV_per_GPa": -50.0, "gap_slope_with_log_volume_eV": 1.22, "least_direct_gap_slope_with_log_volume_eV": 1.09, "hydrostatic_bulk_modulus_GPa": 24.3}, "structure": {"cell": {"a": 6.533, "b": 6.915, "c": 17.371, "beta": 104.96}, "sites": [["Rb", "4e", 0.2368, 0.1975, 0.0595], ["Er", "4e", 0.1371, 0.6494, 0.2591], ["Se", "4e", 0.3691, 0.154, 0.2945], ["Cl", "4e", 0.1036, 0.6569, 0.1059], ["Cl", "4e", 0.2417, 0.6321, 0.4151], ["O", "4e", 0.1803, 0.1742, 0.7562], ["O", "4e", 0.1859, 0.527, 0.7648], ["O", "4e", 0.4922, 0.6462, 0.274]], "relaxed_in": "r²SCAN", "starting_structure": "a calculated one from the Materials Project"}, "ground_state": {"method": "r²SCAN", "program": "our DFT code", "energy_above_hull_meV_per_atom": 0, "band_gap_eV": 4.94, "magnetic_order_without_4f_moments": "none"}, "notes_on_the_results": {"notes": ["With 2% less and more volume (steps of 0.02 in ln V), and the shape and atoms relaxed, the pressure changes by +0.52 and −0.46 GPa, which is a bulk modulus of 24.3 GPa. Each 1% of volume changes a by 0.12%, b by 0.16% and c by 0.73%, and the angles too.", "The r²SCAN gap changes by −26 meV when squeezed and by +22 meV when stretched, so dE/d ln V is 1.22 eV and dE/dP is −50.0 meV per GPa.", "The least direct gap changes by −23 meV when squeezed and by +21 meV when stretched, so its dE/d ln V is 1.09 eV and its dE/dP is −44.8 meV per GPa."]}, "run_times": {"this_property": ["Our DFT code, r²SCAN relaxation in a fixed cell, 7 runs (32 atoms, 60 k-points): from 40 s (4 steps) to 67 s (5 steps) on 16 vCPUs (AMD EPYC), summing to 6.4 min.", "Our DFT code, r²SCAN single point with band energies, 3 runs (32 atoms): from 21 s to 22 s (both of those: 12 k-points, bands at 39 k-points) on 16 vCPUs (AMD EPYC), summing to 65 s.", "Together these used 2.0 vCPU-hours."]}}